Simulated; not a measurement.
{"formula": "Y3Pt2Si3", "space_group": "Cmcm", "property": "electric field gradients and quadrupole couplings", "method": {"name": "r²SCAN", "program": "dft", "known_error": "These runs use's own PAW data, which differ from the ground state's."}, "notes": ["The gradients are for atoms at rest. Vzz is the tensor's principal value of largest size. A site's number counts its element's sites in the structure's order.", "Spin–orbit coupling is left out, which can move the gradients at and beside Pt. In our tests it moved some heavy elements' by next to nothing, and Bi's in Bi₂Se₃ by over half.", "We haven't compared a gradient at Pt with measurement, so the known error doesn't cover it."], "caution": "Some of these results are doubtful; see the notes after them.", "structure": {"cell": {"a": 4.267, "b": 10.336, "c": 14.21}, "sites": [["Y", "4c", 0, 0.1251, 0.25], ["Y", "8f", 0, 0.4046, 0.11], ["Pt", "8f", 0, 0.3093, 0.6019], ["Si", "4c", 0, 0.8281, 0.25], ["Si", "8f", 0, 0.1124, 0.0352]], "relaxed_in": "r²SCAN", "starting_structure": "a calculated one from the Alexandria database"}, "values": {"sites": {"Y1": {"Vzz_1e21_V_per_m2": 4.08, "asymmetry": 0.71}, "Y2": {"Vzz_1e21_V_per_m2": -2.54, "asymmetry": 0.18}, "Pt": {"Vzz_1e21_V_per_m2": 23.8, "asymmetry": 0.25, "Vzz_axis": "at 88° to its shortest bond (to Si)"}, "Si1": {"Vzz_1e21_V_per_m2": 1.77, "asymmetry": 0.27}, "Si2": {"Vzz_1e21_V_per_m2": 3.51, "asymmetry": 0.37}}}, "ground_state": {"method": "r²SCAN", "program": "dft", "energy_above_hull_meV_per_atom": 1, "magnetic_order": "none"}, "notes_on_the_results": {"notes": ["By Löwdin's projections in the DFT code, Pt's d orbitals hold 8.95 electrons, and dxy + dx²−y² − (dxz + dyz)/2 − dz² is −0.05, with z along the axis of Vzz. These counts move charge from anions to cations, so they compare only between sites with like neighbours, and to about 0.03 electron. A positive imbalance makes Vzz more positive, but uneven p orbitals, which aren't counted, often outweigh it.", "The gradient at Pt is what is left of large parts that cancel.", "At Y1, Y2, Si1 and Si2, a coarser mesh of k-points may change the gradient by up to a quarter, or by 0.04 × 10²¹ V/m² where it is small."]}, "run_times": {"this_property": ["r²SCAN single point with electric field gradients (16 atoms, 648 k-points): 2.6 min on 4 vCPUs (Intel Xeon).", "r²SCAN single point with electric field gradients on a coarser k-mesh as a check (16 atoms, 288 k-points): 86 s on 4 vCPUs (Intel Xeon).", "r²SCAN single point (16 atoms, 288 k-points): 15 s on 16 vCPUs (AMD EPYC).", "Together these used 20 vCPU-minutes."]}}